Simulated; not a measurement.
{"formula": "Hg3Se2Cl2", "space_group": "I2_13", "property": "point defect", "of": {"defect": "N on Se's site"}, "method": {"name": "DD-RSH-CAM supercell at one k-point, with the atoms held where r²SCAN+rVV10 left them after a search in PBEsol, and corrected for its size", "program": "VASP 6.6.1, with our DFT code for the band gap and the permittivities, and pydefect 0.10.1 for the correction", "known_error": "Four deep acceptors' levels were 0.4 to 1.2 eV deeper than measured."}, "notes": ["Charges from +3 to −1 were calculated, in a supercell of 56 atoms whose images lie 12.8 Å apart. There, at one mean-value k-point, away from Γ, VASP relaxed 19 defect structures with PBEsol, and then, with r²SCAN+rVV10, the best at each charge that the defect held. A relaxation stops, often at its first step in the second functional, once it is predicted to gain under 4 meV more in the first or 8 meV in the second, and that gain is counted. One that runs out of steps may have up to 50 meV left. The size correction (after Kumagai and Oba) uses a static permittivity of 14.2.", "Each charge's spin was chosen at a k-point that splits degenerate levels, and in PBEsol unless another came close there, so a higher one may be the true one. Only the nearest neighbours are listed, so longer bonds may be left out.", "The remaining notes are on the crystal's structure and ground state.", "The gap in r²SCAN+rVV10 is typically 20 to 30% too narrow, by our tests."], "caution": "Some of these results are doubtful; see the notes after them.", "values": {"host_band_gap_eV": 3.54, "stable_charges": null, "transition_levels": [{"charges": "+3/+2", "above_valence_band_eV": 0.37, "below_conduction_band_eV": 3.17}, {"charges": "+2/0", "above_valence_band_eV": null, "below_conduction_band_eV": null}, {"charges": "0/-1", "above_valence_band_eV": 2.42, "below_conduction_band_eV": 1.12}]}, "structure": {"cell": {"a": 9.058}, "sites": [["Hg", "12b", 0.3084, 0, 0.25], ["Se", "8a", 0.2768, 0.2768, 0.2768], ["Cl", "8a", 0.0189, 0.0189, 0.0189]], "relaxed_in": "r²SCAN+rVV10", "starting_structure": "a measured one from the Crystallography Open Database"}, "ground_state": {"method": "r²SCAN+rVV10", "program": "our DFT code", "energy_above_hull_meV_per_atom": 0, "magnetic_order": "none"}, "notes_on_the_results": {"notes": ["VASP then ran DD-RSH-CAM on five of the defect's structures and on the perfect cell, with the atoms held. Those are the states that were stable in r²SCAN or might become so, and the hybrid hasn't tested any other charge. The valence-band top is the perfect cell's highest level, moved by r²SCAN's step from its k-point to the true top, and the gap of 3.5 eV is DD-RSH-CAM's by our DFT code. These values leave out spin–orbit coupling, which narrows the ground state's gap by 0.02 eV. DD-RSH-CAM's share of exact exchange falls from 100% at short range to 18% at long range, which is the inverse of the crystal's electronic permittivity, and is half way between at 0.4 Å.", "The study in r²SCAN has these doubts. The closed shell at a charge of +1 came out unstable beside a stable open one, from whose structure it wasn't started. So a lower form or spin of it may have been missed, and its energy and levels aren't settled. That charge may be the lowest in mid-gap, so the energy there isn't settled. The hybrid ran only on its structures, so a level beside a charge of +1 isn't settled here either.", "As the Fermi level rises through the gap, the defect's charge seems to go from +3 to +2, then 0, then −1. (+3/+2) lies 0.37 eV above the valence-band top and 3.17 eV below the conduction-band bottom. (+2/0) isn't settled, and came out 1.60 eV above the valence-band top and 1.94 eV below the conduction-band bottom. It takes more than one electron at once (negative U), and there the charge +1 lies 0.13 eV higher. (0/−1) lies 2.42 eV above the valence-band top and 1.12 eV below the conduction-band bottom.", "Counting from the valence-band top, the study from r²SCAN+rVV10's energies, in HSE06's gap of 2.9 eV, has (+3/+2) at 0.06 eV; (+2/0) at 0.95 eV; (0/−1) at 1.58 eV. That puts (+3/+2) 2.82 eV, (+2/0) 1.94 eV and (0/−1) 1.31 eV below HSE06's conduction-band bottom. Not all of that study's levels are settled.", "At a charge of −1, it has 3 Hg at 2.11 Å, where Se had 3 Hg at 2.54 Å, and lies 0.4 Å off the site. At a charge of 0, with one unpaired electron and 91% of the atoms' spin on one N, it has 3 Hg at 2.11 Å, where Se had 3 Hg at 2.54 Å, and lies 0.9 Å off the site. At a charge of +2, with one unpaired electron and 82% of the atoms' spin on one N, it has 1 Cl at 1.66 Å and 2 Hg at 2.17 Å, where Se had 3 Hg at 2.54 Å (of which 1 Hg is now 4.14 Å away), and lies 0.9 Å off the site, and one Cl atom has moved 3.1 Å towards the defect's site. At a charge of +3, with two unpaired electrons and 64% of the atoms' spin on one N, it has 1 Cl at 1.61 Å and 2 Hg at 2.31 Å, where Se had 3 Hg at 2.54 Å (of which 1 Hg is now 4.16 Å away), and lies 0.8 Å off the site, and one Cl atom has moved 3.0 Å towards the defect's site.", "At a charge of +3, DD-RSH-CAM leaves a force of 2.0 eV/Å, net of any in the perfect cell, on an atom, so that state might gain up to some tenths of an eV by relaxing.", "In the study in r²SCAN, the last hole at a charge of +3 is bound hardly more deeply, if at all, than one that traps itself in the perfect crystal, which gains perhaps 0.24 eV with its self-interaction avoided. So it may belong or pass to the host, and that charge may not be stable."]}, "run_times": {"this_property": ["Our DFT code, r²SCAN DFPT permittivity and Born charges with their ground state (14 atoms, 4×4×4 k-mesh, further k-points of its own for the field's response): 21 s on 16 vCPUs (AMD EPYC).", "Our DFT code, RPA@r²SCAN dielectric matrix at one q-point with its ground state (14 atoms, 1 k-point, 1,550 empty bands, 150 eV screening cutoff): 18 s on 16 vCPUs (AMD EPYC).", "Our DFT code, DD-RSH-CAM single point (14 atoms, 3×3×3 k-mesh): 36 s on 16 vCPUs (Intel Xeon).", "Our DFT code, DD-RSH-CAM's screened stand-in single point with band energies (14 atoms, 3×3×3 k-mesh, bands at 1 k-point): 73 s on 16 vCPUs (Intel Xeon).", "Our DFT code, r²SCAN single point, 2 runs (14 atoms): 10 s (3×3×3 k-mesh) and 23 s (5×5×5 k-mesh) on 4 vCPUs (Intel Xeon).", "Our DFT code, r²SCAN single point with band energies, 2 runs (14 atoms, 3×3×3 k-mesh): 20 s (bands at 9 k-points) and 23 s (bands at 22 k-points) on 4 vCPUs (Intel Xeon).", "Our DFT code, HSE06 single point with band energies (14 atoms, 3×3×3 k-mesh, bands at 1 k-point): 30 s on 16 vCPUs (AMD EPYC).", "Our DFT code, r²SCAN single point with band energies (14 atoms, 4×4×4 k-mesh, bands at 4 k-points): 19 s on 4 vCPUs (Intel Xeon).", "Our DFT code, r²SCAN DFPT Γ-point phonons, permittivity and Born charges with their ground state (14 atoms, 4×4×4 k-mesh, further k-points of its own for the field's response): 45 s on 16 vCPUs (AMD EPYC).", "pydefect, finite-size charge corrections, 25 runs: 2 to 3 s each on 4 vCPUs, summing to 56 s.", "Its runs, timed or not, include those on the perfect crystal, and the semilocal search for the defect's structures."]}}